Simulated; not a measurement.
{"title": "Selective deposition: MoF₆ [molybdenum hexafluoride] on a layer of the inhibitor aniline on bare Mo(110)", "layer": {"each_molecule_binds_by": "aniline → C₆H₆N* + ½ H₂", "molecules_in_the_full_cell": 4, "molecules_per_nm2": 2.6, "note": "The layer is taken as given here, whether or not it would form and last at a process's temperature."}, "notation": "A star marks what is bound to the surface, and an inhibitor's group is written as its formula in square brackets.", "series": [{"series": "Selective deposition: MoF₆ [molybdenum hexafluoride] on a layer of aniline on each surface", "what_changes": "the surface"}, {"series": "Selective deposition: each precursor on a layer of aniline on bare Mo(110)", "what_changes": "the precursor"}, {"series": "Selective deposition: MoF₆ [molybdenum hexafluoride] on a layer of each inhibitor on bare Mo(110)", "what_changes": "the inhibitor"}], "method": {"slab": "The slab was cut from the bulk crystal, with 4 atomic layers. The lowest 2 are held at the bulk's places. Its pattern was then repeated in a wider cell. Learned potentials proposed the layer's packing. For this record DFT relaxed all but the 44 held atoms of the slab's 140 (Mo₈₈C₂₄H₂₄N₄), in a periodic cell of 12.96 by 13.34 Å at 117° (1.54 nm²) that is 27.5 Å high. Those atoms and that height are the full layer's.", "dft": "Plane-wave PAW DFT, with a cutoff of 570 eV (around which the plane waves fade out), a 2×2 mesh of k-points shifted from Γ by 0.5 and 0.5 of a step, Gaussian smearing of 0.2 eV and a dipole correction. Each gas is one molecule in a box, at the same cutoff. Structures were converged on r²SCAN+rVV10's own forces, to 0.05 eV/Å, or at worst 0.1, unless a doubt says otherwise, by our optimiser, in which a learned potential only chooses the next point. Each energy is then a single point with a search for lower electronic states, magnetic ones included. The values in optB88-vdW and rev-vdW-DF2 are such single points on r²SCAN+rVV10's structures, and not those methods' own minima or saddles.", "search": "The structures were proposed by the potential PET-MAD (PET-MAD-S 1.6, learned from r²SCAN without spin), with D3(BJ) added. For binding, the whole precursor was dropped on the layer from up to 32 starts, and the lowest were briefly annealed with the layer. A reaction's own start counts as bound too, unless the potential's way in to it has a hump that would hinder it. A lower start behind such a hump is noted, or listed as a reaction if it binds by over 1.8 eV. Each search's energies count from the lowest, in DFT, of a few forms of the layer alone, among them any lower one that it had itself made. These reactions were searched, unless a note says otherwise: the sort that is fastest on the clean face and up to two others, at the roomiest places that the layer leaves, and the likeliest of a few sorts of attack on the inhibitor. For each, the precursor was lowered into the layer from up to 32 starts, held with its bonds half made, and annealed. The lowest structures were climbed to saddles, or scanned along those bonds. Where the top was low, the precursor was also drawn back out by stages, to look for a higher point on its way in. DFT then converged the best path's top and its products, but didn't follow the path between them. A saddle has a negative curvature in DFT along the reacting bonds, and may have soft unstable motions besides. Where none was reached, the top is a structure that springs held, without the springs' energy, which can lie above or below the true saddle. Where the way in has a top too, the values are for the one whose free energy at 500 K is estimated to be higher, and each rate takes whichever is higher by its own method and temperature. A second learned potential also annealed some of the best structures, and its structure is used where DFT found that clearly lower. A lower pose or path, or another reaction altogether, may exist.", "warnings": "The optimiser's points go through the program's interface for dynamics, which can warn of a trajectory's energy whenever the search jumps to an unrelated structure. A real change of electronic state at a given structure shows against its single point, and is then listed as a doubt.", "states": "All of these are r²SCAN+rVV10's, unless a key names another method. An atom's number is its place in the cell, and a bonded neighbour is any atom within about 1.3 times the sum of the covalent radii, which at a saddle can be a mere contact. Energies count from the surface before the step, with any arriving gas far away. Atoms' moments are Hirshfeld's. The dipole is the whole cell's, and is positive where its positive end is on top. The room above a site is the mean distance to the inhibitors' nearest heavy atom from points 1.5, 3 and 4.5 Å above it, each counted up to 6 Å. Positions are those of the precursor and the atoms that hold it, with the vacuum along +z.", "rates": "Rates are by transition-state theory, from each named method's energies on r²SCAN+rVV10's structures, with a value for each temperature. The spread is the range of the methods' logarithms. rev-vdW-DF2 and optB88-vdW are close kin, so their agreement shows little. Gases are ideal, with their translation, rigid rotation, symmetry number and spin. Vibrations from the clean face are r²SCAN+rVV10's harmonic ones for the same sort of state without the inhibitor, so they leave out any entropy that crowding takes. Estimated vibrations come from a rule of ours, which turns a gas's rigid motions into soft vibrations and is fitted to calculated ones, so their prefactors are only typical ones. On 919 calculated states, most of them outside that fit, it misses the free energy's thermal part by 12% on average (about 13-fold in a rate at 280 °C), and by far more with bulky ligands, so it's shifted to match a like calculated state where there is one. Every site is taken to cover 0.2 nm², to match the calculated one, to ignore its neighbours and to trap each molecule that strikes it while it's empty. Desorption follows from that by detailed balance. “At once” marks a constant over kT/h, about 10¹³ s⁻¹, where this theory fails and no spread is given. A reaction's rate is how fast an unreacted site is converted for good, if that were its only reaction. A product can fall back until its by-product leaves, or until a further step uses it up, which is assumed to take a second. Only the time that a site spends unreacted is counted, so a rate can exceed that step's. The rate includes the wait for a molecule, so it can't exceed the collisions, and methods that all reach that limit may still differ on the barrier. Tunnelling, other conformers and a weakly bound molecule's free gliding are left out, so the spread isn't the whole error. These are single steps on an ideal face, and not rates of growth."}, "known_errors": ["This method's transition states missed our check against measurements: r²SCAN+rVV10 put 18 of 19, mostly of small molecules on silicon and metals, lower against the gas than experiments do, and was off by 0.38 eV on average (76% of their mean size, or 3.7 decades in a rate at 250 °C), and rev-vdW-DF2 by 0.30 eV (59%). A second check judged r²SCAN+rVV10's mean errors by pass marks that we fixed beforehand. Its measurements are mostly of small molecules, and its desorptions mostly of weakly bound ones, near 200 K. The 55 free-energy barriers to desorption from metals were 22% off, mostly too high, which passes, but is no better than guessing one value for all (rev-vdW-DF2 was 30% off, mostly too low, and misses). Without Au and Ag r²SCAN+rVV10's error is 32%, which would miss. The 31 on bare oxides and graphite were 18% off, which passes (rev-vdW-DF2 was 29% off, and misses). The 20 prefactors of desorption were 1.5 decades off, mostly too high, which only just passes, but is no better than guessing one value for all. The 16 free-energy barriers to a first reaction on metals were 26% off, mostly too low, which misses (rev-vdW-DF2 was 26% off, mostly too low, and misses). The 14 free-energy barriers to a layer's decomposition on metals were 51% off, mostly too high, which misses, and is no better than guessing one value for all (rev-vdW-DF2 was 50% off, and misses). The worst was four times too high, in a perfect layer that left its fragments no free site, and 3 more layers gave no value. The 10 chances that a precursor reacts at a collision were 4.2 decades off, too high in 8, which misses, and is no better than guessing one value for all (rev-vdW-DF2 was 4.0 decades off, too high in 8, and misses). About half of those references are our estimates from the dose that saturates a face, whereas the calculation is for its best site. The 12 chances that H₂ or CH₄ reacts at a collision with a metal were 1.6 decades off, too high in 12, which passes (rev-vdW-DF2 was 1.0 decades off, too high in 10, and passes). The 43 full layers' densities were 27% off, which misses. On metals the outcome was right for 42 of 43 molecules that react on heating, and 18 of 27 that leave whole, which misses. Another 5 of its slowest cases hadn't ended. No rate was checked for a precursor of Mo, Ru or Hf, on a native oxide, or for any precursor on a layer.", "The layer is one packing in a small periodic cell, on an ideal slab, and a missing molecule repeats in every cell. A real layer has a range of gaps, and boundaries and dirt, and can spread aside to make room. A co-reactant can also change it, as by hydrolysing a silane's remaining ligands. So these numbers don't say whether a real film grows. No barrier in a layer has been checked against a measurement.", "Forty cases on layers were searched again, from another seed and with twice the effort. In r²SCAN+rVV10, 76 bound states moved by 0.06 eV on average (5% of the binding), and three were lower by 0.2 to 0.9 eV. 126 reactions' tops moved by 0.15 eV (13% of their mean distance from the gas's level): 12 were lower by 0.2 to 1.3 eV, and 14 higher by 0.2 to 1.0. So the fastest rate at 250 °C moved over a hundredfold on 17 of 75 faces. Both searches share their potentials and their rules for sites, and can miss the same path.", "Outside the rates, energies are electronic ones, extrapolated to no smearing, with no zero-point, thermal or entropy terms and no spin–orbit coupling. They hold for this slab and coverage, and the slab's size wasn't varied for this case.", "These are calculated steps on ideal slabs, and no forecast of whether or where a film grows, even where the methods agree. A rule that we built on such steps called 22 of 50 published cases of selective deposition rightly (44%), where always saying “no selectivity” gets 25."], "on_the_full_layer": {"the_layer_alone": {"room_above_the_roomiest_site_Å": 2.8, "work_function_eV": 3.11, "dipole_e_Å": 1.47}, "binding": {"doubts": ["Some of these results are doubtful; see the notes after them."], "value": {"quantity": "adsorption energy of the whole precursor, which is negative where it binds", "eV": {"r²SCAN+rVV10": -2.11, "optB88-vdW": -1.95, "rev-vdW-DF2": -1.71}, "agreement": "The slab's 3 methods with dispersion agree on the sign, and span 0.40 eV, or 19% of r²SCAN+rVV10's value."}, "held_by": "the charge that it has traded with the surface, with hydrogen bonding of its F to an inhibitor's H", "shortest_distances_Å": {"its F to an inhibitor's H": 1.75}, "height_of_its_Mo_above_the_undisturbed_layer's_highest_heavy_atom_Å": 3.1, "bader_charge_of_the_bound_molecule_e": -0.95, "notes_on_the_results": {"doubts": ["The bound precursor is partly or wholly an ion, with no bond to the face or the layer. Such ions repel, so this binding holds only for about one to a cell, and doesn't show that they would fill the sites. No hybrid checked that transfer of charge, which semilocal functionals tend to overstate."]}}, "reactions": [{"sort": "a reaction in which its Mo–F bond parts", "equation": "MoF₆ → MoF₄* + F* + F*", "outcome": "DFT converged a saddle, which in the learned potential leads from the whole precursor to the products.", "doubts": ["Some of these results are doubtful; see the notes after them."], "values": [{"quantity": "energy of the saddle, from the layer and the gas apart", "eV": {"r²SCAN+rVV10": -1.29, "optB88-vdW": -0.98, "rev-vdW-DF2": -0.38}, "agreement": "The slab's 3 methods with dispersion agree on the sign, and span 0.91 eV, or 71% of r²SCAN+rVV10's value."}, {"quantity": "barrier, from the bound precursor to the saddle", "eV": {"r²SCAN+rVV10": 0.83, "optB88-vdW": 0.97, "rev-vdW-DF2": 1.33}, "agreement": "The slab's 3 methods with dispersion span 0.50 eV, or 60% of r²SCAN+rVV10's value."}, {"quantity": "reaction energy with all the products on the surface, from the layer and the gas apart", "eV": {"r²SCAN+rVV10": -2.62, "optB88-vdW": -2.32, "rev-vdW-DF2": -1.79}, "agreement": "The slab's 3 methods with dispersion agree on the sign, and span 0.83 eV, or 32% of r²SCAN+rVV10's value."}], "states": [{"state": "the reaction's top", "energy_eV": -1.29, "lengths_Å": {"Mo141–F144": 2.77, "F144–Mo81": 4.69, "Mo141–Mo87": 4.17, "Mo141–F142": 2.17}, "height_of_its_Mo_above_the_undisturbed_layer's_highest_heavy_atom_Å": 0.2, "bonded_neighbours_Å": {"Mo81": "N115 2.15, F143 2.30, 10 Mo at 2.59 to 3.40", "Mo87": "F142 2.15, 10 Mo at 2.58 to 3.31", "Mo141": "F147 1.87, F145 1.90, F146 2.01, F143 2.11, F142 2.17, Mo86 2.65, Mo85 3.34", "F144": "Mo88 2.07, Mo85 2.33, Mo79 2.37"}, "bader_charges_e": {"Mo81": 0.54, "Mo87": 0.23, "Mo141": 1.99, "F144": -0.75}, "moments_muB": {"cell": 1.57, "Mo81": 0.02, "Mo87": 0.02, "Mo141": 1.56, "F144": 0.0}, "work_function_eV": 3.91, "dipole_e_Å": 0.78}, {"state": "the products on the surface", "energy_eV": -2.62, "lengths_Å": {"Mo141–F144": 3.2, "F144–Mo81": 5.81, "Mo141–Mo87": 3.99, "Mo141–F142": 3.67}, "height_of_its_Mo_above_the_undisturbed_layer's_highest_heavy_atom_Å": -0.1, "bonded_neighbours_Å": {"Mo81": "N115 2.11, 10 Mo at 2.65 to 3.23", "Mo87": "F142 1.94, 10 Mo at 2.64 to 3.30", "Mo141": "F145 1.90, F143 1.93, F147 2.02, F146 2.08, Mo86 2.44, Mo85 3.10, Mo88 3.21, Mo68 3.33", "F144": "Mo88 2.07, Mo79 2.11"}, "bader_charges_e": {"Mo81": 0.34, "Mo87": 0.44, "Mo141": 1.57, "F144": -0.72}, "moments_muB": {"cell": 0.98, "Mo81": 0.01, "Mo87": 0.0, "Mo141": 0.92, "F144": 0.0}, "work_function_eV": 3.92, "dipole_e_Å": 0.77}], "positions_Å": {"the reaction's top": "Mo68 -2.83 -0.49 12.88; Mo79 -1.82 4.81 12.71; Mo81 2.57 0.69 12.91; Mo85 0.39 2.67 12.60; Mo86 0.00 0.00 12.56; Mo87 -0.40 -2.71 12.58; Mo88 -2.37 2.06 12.49; Mo141 -0.29 0.59 15.13; F142 -0.27 -1.41 14.28; F143 1.76 1.08 15.03; F144 -1.37 2.93 14.09; F145 0.29 -0.55 16.53; F146 -2.25 0.15 14.97; F147 -0.78 1.96 16.31"}, "notes_on_the_results": {"doubts": ["The search moved inhibitors by up to 3.7 Å across the face, and the energies include that. No barrier to those moves was calculated, so the layer may block more than this shows."]}}, {"sort": "scission of its Mo–F bond", "equation": "MoF₆ → MoF₅* + F*", "outcome": "DFT converged a saddle, which in the learned potential leads from the whole precursor to the products.", "doubts": ["Some of these results are doubtful; see the notes after them."], "values": [{"quantity": "energy of the saddle, from the layer and the gas apart", "eV": {"r²SCAN+rVV10": -1.12, "optB88-vdW": -0.53, "rev-vdW-DF2": -0.35}, "agreement": "The slab's 3 methods with dispersion agree on the sign, and span 0.77 eV, or 69% of r²SCAN+rVV10's value."}, {"quantity": "barrier, from the bound precursor to the saddle", "eV": {"r²SCAN+rVV10": 0.99, "optB88-vdW": 1.42, "rev-vdW-DF2": 1.37}, "agreement": "The slab's 3 methods with dispersion span 0.43 eV, or 43% of r²SCAN+rVV10's value."}, {"quantity": "that top less the same reaction's on the clean face, each from its own reactants apart, in its own cell and at its own best site, which needn't be the same one", "eV": {"r²SCAN+rVV10": 2.26, "optB88-vdW": 2.22, "rev-vdW-DF2": 2.2}, "agreement": "The slab's 3 methods with dispersion agree on the sign, and span 0.06 eV, or 3% of r²SCAN+rVV10's value."}, {"quantity": "reaction energy with all the products on the surface, from the layer and the gas apart", "eV": {"r²SCAN+rVV10": -1.96, "optB88-vdW": -1.53, "rev-vdW-DF2": -1.35}, "agreement": "The slab's 3 methods with dispersion agree on the sign, and span 0.61 eV, or 31% of r²SCAN+rVV10's value."}], "states": [{"state": "the reaction's top", "energy_eV": -1.12, "lengths_Å": {"Mo141–F142": 2.27, "Mo141–Mo80": 4.07, "F142–Mo80": 2.11}, "height_of_its_Mo_above_the_undisturbed_layer's_highest_heavy_atom_Å": 1.4, "bonded_neighbours_Å": {"Mo80": "F142 2.11, 10 Mo at 2.61 to 3.22", "Mo141": "F146 1.86, F143 1.91, F144 1.92, F147 1.95, F145 2.18, F142 2.27, C134 2.17", "F142": "Mo80 2.11, Mo141 2.27"}, "bader_charges_e": {"Mo80": 0.31, "Mo141": 2.6, "F142": -0.73}, "moments_muB": {"cell": 1.17, "Mo80": 0.0, "Mo141": 0.97, "F142": 0.0}, "work_function_eV": 4.52, "dipole_e_Å": 0.27}, {"state": "the products on the surface", "energy_eV": -1.96, "lengths_Å": {"Mo141–F142": 6.11, "Mo141–Mo80": 7.25, "F142–Mo80": 2.08}, "height_of_its_Mo_above_the_undisturbed_layer's_highest_heavy_atom_Å": 2.3, "bonded_neighbours_Å": {"Mo80": "F142 2.08, 10 Mo at 2.57 to 3.22", "Mo141": "F146 1.85, F143 1.88, F147 1.90, F145 1.93, F144 1.94, C108 2.33", "F142": "Mo80 2.08, Mo70 2.18"}, "bader_charges_e": {"Mo80": 0.28, "Mo141": 2.65, "F142": -0.74}, "moments_muB": {"cell": 1.2, "Mo80": 0.0, "Mo141": 1.03, "F142": 0.0}, "work_function_eV": 4.79, "dipole_e_Å": 0.04}], "notes_on_the_results": {"doubts": ["The search moved inhibitors by up to 1.9 Å across the face, and the energies include that. No barrier to those moves was calculated, so the layer may block more than this shows."]}}, {"sort": "an attack at the N that anchors the inhibitor, with a ligand going to the face's Mo", "equation": "[C₆H₆N]* + MoF₆ → F* + [C₆H₆N]MoF₅*", "outcome": "DFT converged a saddle, which in the learned potential leads from the whole precursor to the products. On the way in between the inhibitors, the potential found no hump that lay above both its own top of the reaction and a level 1.1 eV under the gas.", "values": [{"quantity": "energy of the saddle, from the layer and the gas apart", "eV": {"r²SCAN+rVV10": -1.41, "optB88-vdW": -1.15, "rev-vdW-DF2": -0.85}, "agreement": "The slab's 3 methods with dispersion agree on the sign, and span 0.56 eV, or 40% of r²SCAN+rVV10's value."}, {"quantity": "barrier, from the bound precursor to the saddle", "eV": {"r²SCAN+rVV10": 0.7, "optB88-vdW": 0.8, "rev-vdW-DF2": 0.87}, "agreement": "The slab's 3 methods with dispersion span 0.17 eV, or 24% of r²SCAN+rVV10's value."}, {"quantity": "reaction energy with all the products on the surface, from the layer and the gas apart", "eV": {"r²SCAN+rVV10": -1.72, "optB88-vdW": -1.51, "rev-vdW-DF2": -1.21}, "agreement": "The slab's 3 methods with dispersion agree on the sign, and span 0.51 eV, or 30% of r²SCAN+rVV10's value."}], "states": [{"state": "the reaction's top", "energy_eV": -1.41, "lengths_Å": {"Mo141–N102": 2.84, "Mo141–F142": 4.32, "F142–Mo87": 1.93}, "height_of_its_Mo_above_the_undisturbed_layer's_highest_heavy_atom_Å": 2.5, "bonded_neighbours_Å": {"Mo87": "F142 1.93, 10 Mo at 2.60 to 3.24", "N102": "H109 1.02, C103 1.42, Mo67 2.32", "Mo141": "F143 1.84, F147 1.85, F144 1.86, F145 1.93, F146 1.96", "F142": "Mo87 1.93"}, "bader_charges_e": {"Mo87": 0.44, "N102": -1.24, "Mo141": 2.63, "F142": -0.7}, "moments_muB": {"cell": 1.57, "Mo87": 0.0, "N102": 0.0, "Mo141": 1.26, "F142": 0.0}, "work_function_eV": 4.74, "dipole_e_Å": 0.08}, {"state": "the products on the surface", "energy_eV": -1.72, "lengths_Å": {"Mo141–N102": 2.12, "Mo141–F142": 4.24, "F142–Mo87": 1.93}, "height_of_its_Mo_above_the_undisturbed_layer's_highest_heavy_atom_Å": 2.4, "bonded_neighbours_Å": {"Mo87": "F142 1.93, 10 Mo at 2.62 to 3.25", "N102": "H109 1.02, C103 1.39, Mo141 2.12", "Mo141": "F147 1.86, F143 1.87, F144 1.88, F145 1.90, F146 1.91, N102 2.12", "F142": "Mo87 1.93"}, "bader_charges_e": {"Mo87": 0.44, "N102": -1.2, "Mo141": 2.81, "F142": -0.7}, "moments_muB": {"cell": 1.02, "Mo87": 0.0, "N102": 0.0, "Mo141": 0.82, "F142": 0.0}, "work_function_eV": 5.04, "dipole_e_Å": -0.18}]}], "note_on_the_rates": "They have each molecule wait as the bound ion, whose coverage isn't known. For the gas meeting an empty site, which is an upper limit, the fastest has a log10 rate of 4.2 per site per second at 250 °C in r²SCAN+rVV10.", "rates": {"celsius": [250, 400, 550], "gas_pressure_Pa": 10, "log10_collisions_with_a_site_per_second": [4.2, 4.1, 4.1], "the_whole_molecule": {"vibrations": "estimated", "entropy_of_adsorption_J_per_mol_K_at_400_C_and_1_bar": -142, "desorption": {"log10_prefactor_per_second_at_400_C": 15.3, "arrhenius_activation_energy_eV_at_400_C": {"r²SCAN+rVV10": 1.97, "rev-vdW-DF2": 1.57, "optB88-vdW": 1.8}, "log10_rate_constant_per_second": {"r²SCAN+rVV10": [-3.7, 0.6, 3.3], "rev-vdW-DF2": [0.2, 3.6, 5.7], "optB88-vdW": [-2.1, 1.8, 4.3], "spread": [3.9, 3.0, 2.4]}}, "log10_share_of_sites_taken_if_it_did_not_react": {"r²SCAN+rVV10": [0.0, 0.0, -0.1], "rev-vdW-DF2": [0.0, -0.1, -1.6], "optB88-vdW": [0.0, 0.0, -0.4], "spread": [0.0, 0.1, 1.5]}}, "reactions": [{"equation": "MoF₆ → MoF₄* + F* + F*", "note": "By r²SCAN+rVV10 at 400 °C its product mostly falls back, so its rate rests on the assumed further step, and would be higher if that is quicker.", "vibrations": "from the clean face and estimated", "over_its_transition_state_from_the_bound_molecule": {"log10_prefactor_per_second_at_400_C": 12.3, "arrhenius_activation_energy_eV_at_400_C": {"r²SCAN+rVV10": 0.85, "rev-vdW-DF2": 1.35, "optB88-vdW": 0.99}, "log10_rate_constant_per_second": {"r²SCAN+rVV10": [4.2, 6.0, 7.1], "rev-vdW-DF2": [-0.7, 2.2, 4.1], "optB88-vdW": [2.8, 4.9, 6.3], "spread": [4.9, 3.8, 3.0]}}, "log10_reverse_rate_constant_per_second": {"r²SCAN+rVV10": [-0.1, 2.8, 4.7], "rev-vdW-DF2": [-0.8, 2.3, 4.3], "optB88-vdW": [-0.2, 2.8, 4.7], "spread": [0.7, 0.5, 0.4]}, "log10_rate_of_first_reaching_its_product_per_site_per_second": {"r²SCAN+rVV10": [3.9, 4.1, 4.1], "rev-vdW-DF2": [-0.7, 2.1, 2.5], "optB88-vdW": [2.8, 4.1, 4.1], "spread": [4.6, 2.0, 1.6]}, "log10_rate_per_site_per_second_if_it_were_the_only_reaction": {"r²SCAN+rVV10": [3.7, 3.1, 2.3], "rev-vdW-DF2": [-0.7, -0.2, -1.8], "optB88-vdW": [2.6, 2.1, 1.2], "spread": [4.4, 3.3, 4.1]}}, {"equation": "MoF₆ → MoF₅* + F*", "note": "By r²SCAN+rVV10 at 250 °C its product mostly falls back, so its rate rests on the assumed further step, and would be higher if that is quicker.", "vibrations": "estimated", "over_its_transition_state_from_the_bound_molecule": {"log10_prefactor_per_second_at_400_C": 12.3, "log10_rate_constant_per_second": {"r²SCAN+rVV10": [2.6, 4.7, 6.1], "rev-vdW-DF2": [-1.0, 1.9, 3.8], "optB88-vdW": [-1.5, 1.5, 3.5], "spread": [4.1, 3.2, 2.6]}}, "log10_rate_per_site_per_second_if_it_were_the_only_reaction": {"r²SCAN+rVV10": [-2.0, -1.7, -1.6], "rev-vdW-DF2": [-4.0, -3.5, -4.5], "optB88-vdW": [-4.5, -3.7, -3.6], "spread": [2.5, 2.0, 2.9]}}, {"equation": "[C₆H₆N]* + MoF₆ → F* + [C₆H₆N]MoF₅*, where the inhibitor's group is in square brackets", "note": "By r²SCAN+rVV10 at 250 °C its product mostly falls back, so its rate rests on the assumed further step, and would be higher if that is quicker.", "vibrations": "estimated", "over_its_transition_state_from_the_bound_molecule": {"log10_prefactor_per_second_at_400_C": 12.3, "log10_rate_constant_per_second": {"r²SCAN+rVV10": [5.4, 6.9, 7.9], "rev-vdW-DF2": [3.8, 5.7, 6.9], "optB88-vdW": [4.4, 6.2, 7.3], "spread": [1.6, 1.2, 1.0]}}, "log10_rate_per_site_per_second_if_it_were_the_only_reaction": {"r²SCAN+rVV10": [-4.3, -3.6, -3.1], "rev-vdW-DF2": [-5.4, -4.5, -5.4], "optB88-vdW": [-4.7, -3.9, -3.7], "spread": [1.1, 0.9, 2.3]}}]}}, "on_the_layer_with_one_molecule_missing": {"the_layer_alone": {"room_above_the_roomiest_site_Å": 3.7, "work_function_eV": 3.27, "dipole_e_Å": 1.34}, "binding": {"notes_on_the_results": {"doubts": ["No sound bound state of the whole precursor was found, but a pose reacted as DFT relaxed it."]}}, "reactions": [{"sort": "a reaction in which its Mo–F bond parts", "equation": "MoF₆ → its products* (Mo–F parted)"}, {"sort": "the reaction of a pose as DFT relaxed it", "equation": "MoF₆ → its products* (Mo–F parted)"}], "not_searched": ["No further reaction was searched, since in the learned potential the precursor reacts freely with the face itself."], "rates": {"celsius": [250, 400, 550], "gas_pressure_Pa": 10, "log10_collisions_with_a_site_per_second": [4.2, 4.1, 4.1], "reactions": [{"equation": "MoF₆ → its products* (Mo–F parted)"}, {"equation": "MoF₆ → its products* (Mo–F parted)"}]}}, "run_times": ["annealing of the layer with the learned potential PET-MAD and D3(BJ), 2 runs (127 to 140 atoms): 355 to 423 s each on 16 vCPUs (AMD EPYC).", "search for the precursor's poses on the layer with the learned potential PET-MAD and D3(BJ), 2 runs (134 to 147 atoms): 570 to 607 s each on 16 vCPUs (AMD EPYC).", "search for the precursor's reaction in the layer with the learned potential PET-MAD and D3(BJ), 4 runs (134 to 147 atoms): 1,531 to 4,418 s each on 16 vCPUs (AMD EPYC, Intel Xeon).", "r²SCAN+rVV10 relaxation of a molecule in the DFT code, with the learned potential PET-MAD choosing the steps (7 atoms): 32 s on 8 vCPUs (AMD EPYC).", "r²SCAN+rVV10 single point of a molecule in the DFT code, with a search for lower electronic states (7 atoms): 32 s on 8 vCPUs (AMD EPYC).", "r²SCAN+rVV10 relaxation, with the learned potential PET-MAD choosing the steps, 18 runs (127 to 147 atoms): 95 to 2,821 s each on 16 vCPUs (AMD EPYC, Intel Xeon).", "anneals by molecular dynamics, and relaxations with a learned potential, and not DFT, 8 runs (134 to 147 atoms): 127 to 207 s each on one shared H100.", "a run of the DFT code that needed more memory (147 atoms): 1,601 s on 16 vCPUs (Intel Xeon).", "r²SCAN+rVV10 single point, with a search for lower electronic states, 10 runs (134 to 147 atoms): 419 to 2,425 s each on 32 vCPUs (AMD EPYC, Intel Xeon).", "r²SCAN+rVV10 relaxation, with the learned potential PET-MAD choosing the steps, 6 runs (134 to 147 atoms): 896 to 4,239 s each on 32 vCPUs (AMD EPYC, Intel Xeon).", "r²SCAN+rVV10 single point, with a search for lower electronic states, 11 runs (127 to 147 atoms): 1,354 to 6,404 s each on 16 vCPUs (AMD EPYC, Intel Xeon).", "r²SCAN+rVV10 search for a saddle in the DFT code, with the learned potential PET-MAD choosing the steps, 6 runs (134 to 147 atoms): 753 to 3,401 s each on 16 vCPUs (Intel Xeon).", "r²SCAN+rVV10 search for a saddle in the DFT code, with the learned potential PET-MAD choosing the steps, 3 runs (147 atoms): 1,231 to 1,799 s each on 32 vCPUs (AMD EPYC, Intel Xeon).", "rev-vdW-DF2 single point, with a search for lower electronic states, 2 runs (127 to 140 atoms): 480 to 1,224 s each on 16 vCPUs (AMD EPYC, Intel Xeon).", "optB88-vdW single point, with a search for lower electronic states, 2 runs (127 to 140 atoms): 564 to 811 s each on 16 vCPUs (AMD EPYC, Intel Xeon).", "rev-vdW-DF2 single point of a molecule in the DFT code, with a search for lower electronic states (7 atoms): 16 s on 8 vCPUs (AMD EPYC).", "optB88-vdW single point of a molecule in the DFT code, with a search for lower electronic states (7 atoms): 19 s on 8 vCPUs (AMD EPYC).", "rev-vdW-DF2 single point, with a search for lower electronic states, 10 runs (134 to 147 atoms): 311 to 1,385 s each on 32 vCPUs (AMD EPYC, Intel Xeon).", "optB88-vdW single point, with a search for lower electronic states, 10 runs (134 to 147 atoms): 365 to 2,088 s each on 32 vCPUs (AMD EPYC, Intel Xeon)."]}